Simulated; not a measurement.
{"formula": "Ti5TaRh4", "space_group": "P4/mmm", "property": "orbital make-up of the electronic states", "method": {"name": "r²SCAN, with Löwdin's projections of the states", "program": "our DFT code", "known_error": "In our tests on 61 crystals, our DFT code and VASP agreed within 0.05 eV on a centre and 1 point on a share nine times in ten, but another choice of orbitals often changes a share by 10 to 60% of itself, and typically moves a centre by 0.1 eV, or by 0.3 for an early metal's d and 0.7 for a metal's p."}, "notes": ["Our DFT code projects the states on free atoms' orbitals, made orthogonal by Löwdin's method, and our own script averages over energy, so counts and shares are approximate.", "A shell's centre is the mean energy of the middle 80% of its filled states, over all its element's atoms, and its marks are the means around their 10% and 90% points. Its count includes its share of the bonds, so a formally empty shell has one too.", "Energies are from the Fermi level, and states are counted down to −12 eV, or −17 for Ti 3d and Ta 5d. A shell may have gaps between its marks, so its centre is a mean and needn't be a level. Weight in a distant band can pull a mark far out, and the centre too.", "Densities of states are of both spins, and are converged to about 5%, except beside narrow peaks and in dips. Those at the Fermi level are averaged over about 0.1 eV, so beside a steep edge they take in its tail.", "The rest of the states lies in shells that aren't named, such as most elements' outer s, or in no orbital, as between the atoms. Most metals' empty p shells aren't projected on, so their neighbours' counts and shares take in part of that weight.", "These states are calculated without spin–orbit coupling, which would split Ta 5d."], "structure": {"cell": {"a": 3.128, "c": 15.575}, "sites": [["Ti", "1a", 0, 0, 0], ["Ti", "2g", 0, 0, 0.1931], ["Ti", "2g", 0, 0, 0.3898], ["Ta", "1d", 0.5, 0.5, 0.5], ["Rh", "2h", 0.5, 0.5, 0.0967], ["Rh", "2h", 0.5, 0.5, 0.2878]], "relaxed_in": "r²SCAN", "starting_structure": "a calculated one from the Alexandria database"}, "values": {"filled_shells": {"Ti 3d": {"electrons_per_atom": 2.8, "centre_eV": -2.47, "lower_mark_eV": -4.8, "upper_mark_eV": -0.3}, "Ta 5d": {"electrons_per_atom": 4.1, "centre_eV": -1.83, "lower_mark_eV": -3.7, "upper_mark_eV": -0.5}, "Rh 4d": {"electrons_per_atom": 8.3, "centre_eV": -3.58, "lower_mark_eV": -5.0, "upper_mark_eV": -1.9}}, "states_at_the_fermi_level_per_eV_per_atom": 0.92, "mean_states_per_eV_per_atom_in_ranges_from_the_fermi_level": {"−1.5 to 0 eV": 0.65, "−0.3 to 0 eV": 0.82, "0 to 0.3 eV": 1.18, "0 to 1.5 eV": 1.53}, "shares_at_the_fermi_level_percent": {"Ti 3d": 55, "Rh 4d": 25, "Ta 5d": 9, "the rest": 11}, "states_at_the_fermi_level_per_eV_per_atom_of_its_element": {"Ti 3d": 1.01, "Ta 5d": 0.84, "Rh 4d": 0.57}}, "ground_state": {"method": "r²SCAN", "program": "our DFT code", "energy_above_hull_meV_per_atom": 40, "magnetic_order": "none"}, "notes_on_the_results": {"notes": ["Within 1.5 eV of the Fermi level the density of states, per eV and atom and averaged over about 0.1 eV, is highest (1.96) at +1.00 eV. It stays above half of that from +0.03 to +1.48 eV. Within 1.5 eV of the Fermi level it is lowest (0.49) at −1.10 eV."]}, "run_times": {"this_property": ["Our DFT code, r²SCAN single point with density of states (10 atoms, 363 k-points, 2,205-point k-mesh for the density of states): 16 s on 16 vCPUs (AMD EPYC)."]}}